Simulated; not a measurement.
{"formula": "TaW", "space_group": "Fd-3m", "property": "lattice thermal conductivity", "of": {"temperature_K": 300}, "method": {"name": "the phonons' Boltzmann equation with three-phonon, four-phonon and isotope scattering but none by electrons, and wave-like tunnelling between branches, on forces from r²SCAN", "program": "The DFT code, phono3py 4.13 and FourPhonon 1.3, with our own scripts for the force constants", "known_error": "In our test on six metals, against the lattice's part in published calculations that have the electrons' scattering, three came within 15% and three were about 2 to 4 times too high, and four carbides and nitrides that we checked for their high values were 4 to 9 times too high."}, "notes": ["The conductivity is the ordered model's. Scattering by disorder is left out, so the disordered alloy's may be several times lower, above all where it mixes unlike masses.", "The conductivity is a mean over directions, for the perfect lattice as it is at 0 K, whether or not that survives to this temperature.", "The force constants were fitted to the forces in 72 randomly displaced supercells, without the long-range forces of Born charges, which need a gap.", "In r²SCAN the crystal has no gap, or one of under 0.1 eV. Heat that electrons carry, which is most of a good metal's, is left out, and so is their scattering of phonons. In our test, InAs, InSb and black phosphorus, whose calculated gaps are under 0.1 eV, came within 13% of their measured conductivities. Cu, TiC and θ-TaN came within 15% of the lattice's part in published calculations that have that scattering, but W was 4 times as high. Al was about 2 to 3.5 times as high as published even without it. TiN, HfN, TaC and NbC, which were checked for their high values, were 4 to 9 times as high as published lattice parts.", "The strongest bonds set the cubic forces' share, which says little of a loosely held atom.", "The carriers' medians are weighted by the heat that each mode carries, and that of the free path needn't be the product of the other two. These medians follow whichever modes still carry the heat, so more scattering can raise them.", "Branches are counted from the lowest at each wavevector.", "The phonons' mesh has 3,375 wavevectors, and a listed mode's share of the heat is that of all its equivalent wavevectors together. The modes nearest Γ also stand for the longer waves that the mesh misses, so their shares, and those of the lowest frequencies, depend on the mesh.", "The grains' walls are taken to scatter every phonon.", "The heat capacity and the diffusivity too are the vibrations' alone.", "The supercells' electrons are smeared by 0.2 eV, which weakens any anomaly that comes from the Fermi surface.", "Wavevectors q are in the reciprocal axes of the conventional cell.", "The values leave out spin–orbit coupling."], "caution": "Some of these results are doubtful; see the notes after them.", "structure": {"origin_choice": 2, "cell": {"a": 6.449}, "sites": [["Ta", "8a", 0.125, 0.125, 0.125], ["W", "8b", 0.375, 0.375, 0.375]], "relaxed_in": "r²SCAN", "starting_structure": "an ordered model of a disordered alloy, made by putting other elements into a structure from the Materials Project or the Crystallography Open Database and relaxing it with the learned potential PET-OMat"}, "values": {"conductivity_W_per_m_K": 98, "isotopically_pure_conductivity_W_per_m_K": 110, "conductivity_in_100_nm_grains_W_per_m_K": 41, "lattice_thermal_diffusivity_mm2_per_s": 41, "isochoric_heat_capacity_MJ_per_m3_K": 2.36, "heat_carriers": {"median_free_path_nm": 130, "median_speed_km_per_s": 2.4, "median_lifetime_ps": 48, "percent_of_heat_capacity_that_carries_half_the_heat": 12}, "frequency_below_which_heat_is_carried_cm-1": {"50%": 114, "90%": 161}, "percent_of_heat_by_frequency_cm-1": {"0 to 40": 7, "40 to 60": 5, "60 to 80": 10, "80 to 100": 14, "100 to 120": 18, "120 to 140": 18, "140 to 160": 17, "160 to 180": 9, "over 180": 2}, "percent_of_heat_by_branch": {"1": 21, "2": 18, "3": 25, "4": 7, "5": 4, "6": 7, "7 to 12": 17}, "modes_that_carry_the_most_heat": [{"branch": 3, "at": "q = (1/15, 1/15, 1/15)", "equivalent_wavevectors": 8, "frequency_cm-1": 27, "speed_km_per_s": 4.4, "lifetime_ps": 310, "percent_of_heat": 1.6}, {"branch": 3, "at": "q = (2/15, 0, 0)", "equivalent_wavevectors": 6, "frequency_cm-1": 33, "speed_km_per_s": 4.7, "lifetime_ps": 270, "percent_of_heat": 1.1}, {"branch": 3, "at": "q = (7/15, 1/5, 1/15)", "equivalent_wavevectors": 48, "frequency_cm-1": 116, "speed_km_per_s": 3.9, "lifetime_ps": 60, "percent_of_heat": 1.1}, {"branch": 3, "at": "q = (1/3, 1/5, 1/15)", "equivalent_wavevectors": 48, "frequency_cm-1": 90, "speed_km_per_s": 4.1, "lifetime_ps": 53, "percent_of_heat": 1.1}, {"branch": 3, "at": "q = (7/15, 1/3, 1/15)", "equivalent_wavevectors": 48, "frequency_cm-1": 124, "speed_km_per_s": 3.5, "lifetime_ps": 58, "percent_of_heat": 0.9}, {"branch": 3, "at": "q = (2/5, 4/15, 2/15)", "equivalent_wavevectors": 48, "frequency_cm-1": 110, "speed_km_per_s": 3.8, "lifetime_ps": 48, "percent_of_heat": 0.9}, {"branch": 3, "at": "q = (1/5, 1/5, 1/15)", "equivalent_wavevectors": 24, "frequency_cm-1": 66, "speed_km_per_s": 4.2, "lifetime_ps": 75, "percent_of_heat": 0.7}, {"branch": 3, "at": "q = (8/15, 4/15, 2/15)", "equivalent_wavevectors": 48, "frequency_cm-1": 132, "speed_km_per_s": 3.3, "lifetime_ps": 50, "percent_of_heat": 0.7}], "heat_capacity_weighted_anharmonic_linewidth_percent_of_frequency": 0.1, "cubic_forces_at_classical_thermal_displacements_percent_of_harmonic": 8, "four_phonon_percent_of_heat_carrying_phonons_scattering": 10, "tunnelling_percent_of_conductivity": 0}, "ground_state": {"method": "r²SCAN", "program": "dft", "energy_above_hull_meV_per_atom": 39, "magnetic_order": "none"}, "notes_on_the_results": {"notes": ["Its phonons live so long that scattering by electrons, which is left out, may well dominate. So the conductivity may be several times too high, and fall too fast with temperature.", "The conductivity would be 19% higher without four-phonon scattering, and 21% lower in the relaxation-time approximation.", "Our own correction for the longest sound waves, which phono3py's mesh samples poorly, gives 2% of the conductivity.", "A separate calculation of its harmonic spectrum, by frozen waves, found no imaginary mode at its own wavevectors.", "The remaining notes are on the crystal's structure and ground state.", "The crystal lies 39 meV per atom above another structure of this formula, one from OQMD in space group Imma."]}, "run_times": {"this_property": ["Drawing of randomly displaced supercells: 1 s on 4 vCPUs (AMD EPYC).", "r²SCAN single point, 74 runs: from 8 s (20 atoms, 48 k-points) to 50 s (32 atoms, 96 k-points) on 16 vCPUs (AMD EPYC), summing to 25 min.", "r²SCAN single point, 2 runs (16 atoms, 4×4×4 k-mesh): 27 to 28 s each on 4 vCPUs (AMD EPYC).", "phono3py and FourPhonon, phonon Boltzmann transport with three-phonon scattering and randomly sampled four-phonon processes, after a fit of force constants to given forces (4 atoms, 3,375 three-phonon q-points): 88 s on 16 vCPUs (AMD EPYC).", "Together these used 7.2 vCPU-hours."]}}